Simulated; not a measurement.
{"formula": "Ba3MnTi2O9", "space_group": "P-3m1", "property": "Bader charges", "method": {"name": "r²SCAN+U (U = 1.7 eV on Mn and 1.4 eV on Ti), with Bader's analysis of the density", "program": "our DFT code", "known_error": "In our tests on over 100 crystals, our DFT code's and VASP's mean charges of an element differed by 0.01 e in the median, and by about 0.3 e at most, in perchlorates, where our DFT code's match a calculation with all the electrons."}, "notes": ["A Bader charge is not an oxidation state: in a salt it's usually smaller, and in an alloy it also counts how the atoms share the space.", "Our own script averages the atoms' charges, and gives any maximum of the density on a bond between two like atoms of a non-metal or metalloid to those atoms.", "The remaining notes are on the crystal's structure and ground state.", "In our tests on oxides, the gap in r²SCAN with a U missed measured ones by 0.5 eV on average, and was about as often too wide as too narrow.", "r²SCAN+U can choose the wrong magnetic order, or give one to a crystal that really has none."], "structure": {"cell": {"a": 5.607, "c": 6.868}, "sites": [["Ba", "1a", 0, 0, 0], ["Ba", "2d", "1/3", "2/3", 0.3359], ["Mn", "1b", 0, 0, 0.5], ["Ti", "2d", "1/3", "2/3", 0.8313], ["O", "3e", 0.5, 0, 0], ["O", "6i", 0.1643, 0.8357, 0.6641]], "relaxed_in": "r²SCAN+U (U = 1.7 eV on Mn and 1.4 eV on Ti)", "starting_structure": "a calculated one from the Alexandria database"}, "values": {"mean_charges_e": {"Ba": 1.57, "Mn": 2.0, "Ti": 2.35, "O": -1.27}, "mean_basin_volumes_Å3": {"Ba": 19.8, "Mn": 6.9, "Ti": 7.0, "O": 11.9}}, "ground_state": {"method": "r²SCAN+U", "program": "our DFT code", "energy_above_hull_meV_per_atom": 43, "magnetic_order": "antiferromagnetic"}, "run_times": {"this_property": ["Our DFT code, r²SCAN+U single point with Bader charges (30 atoms, 144 k-points, spin-polarised): 70 s on 16 vCPUs (AMD EPYC)."]}}